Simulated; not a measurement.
{"material": "amorphous Si₆₁Al₃₉ oxynitride with 26% N", "nominal_atomic_percent": {"Al": 15.02, "N": 15.99, "O": 45.51, "Si": 23.49}, "how_its_cells_were_made": "The learned potential PET-MAD-S 1.6 cooled 6 melts of about 100 atoms (starting temperature 3900 to 4200 K) at 86 to 92 K/ps, with its pressure corrected to DFT's, to 45% of their starting temperature, and then to 300 K in a few ps. VASP, in r²SCAN+rVV10 without spin, then relaxed each glass's atoms and volume at 0 K. Springs kept the hot anions from pairing. So fast a quench leaves more disorder than a real glass has, and the composition may really crystallise or unmix.", "cell": "Number 5 of 6. One cell's values scatter about the glass's.", "atoms_in_the_cell": {"Al": 16, "N": 16, "O": 46, "Si": 23}, "structure": {"method": "A learned potential's quench, last relaxed in r²SCAN+rVV10 by our DFT code.", "cubic_cell_side_angstrom": 10.849, "positions_angstrom": {"Al": [[5.04, 10.72, 0.16], [6.75, 0.38, 5.93], [4.09, 10.09, 5.71], [9.97, 10.81, 10.22], [0.95, 0.32, 7.91], [2.73, 4.47, 4.64], [0.11, 5.35, 9.47], [5.16, 10.54, 3.05], [5.74, 0.23, 8.49], [9.67, 9.54, 6.81], [4.86, 2.57, 4.59], [1.29, 8.59, 5.86], [7.0, 5.43, 5.49], [9.89, 6.34, 6.76], [10.08, 2.79, 0.01], [8.3, 4.25, 8.39]], "N": [[9.07, 8.0, 7.76], [2.78, 0.82, 8.03], [3.07, 8.6, 5.5], [0.87, 1.99, 6.92], [1.0, 9.56, 1.28], [1.88, 5.93, 8.98], [8.96, 2.85, 7.17], [3.27, 10.65, 10.65], [0.6, 3.73, 0.89], [5.0, 1.45, 9.69], [8.04, 4.04, 4.74], [8.02, 5.68, 7.26], [3.48, 2.94, 5.81], [5.81, 9.93, 4.71], [2.82, 5.31, 6.33], [0.06, 4.84, 7.52]], "O": [[6.44, 6.04, 3.94], [9.99, 6.74, 9.93], [0.8, 10.53, 9.68], [5.23, 5.41, 1.79], [6.27, 2.25, 5.74], [0.77, 7.06, 6.62], [9.21, 1.59, 9.72], [1.64, 4.72, 3.32], [3.32, 3.44, 1.53], [5.14, 4.03, 10.62], [4.41, 4.25, 3.93], [3.13, 5.79, 0.39], [2.2, 8.17, 10.3], [8.33, 1.12, 5.22], [5.75, 9.68, 9.64], [9.78, 0.19, 7.88], [10.35, 8.99, 5.16], [1.62, 7.99, 3.44], [4.29, 3.66, 8.28], [5.53, 4.87, 6.32], [9.92, 4.8, 2.79], [7.28, 7.47, 5.63], [9.14, 9.34, 10.22], [7.35, 7.5, 9.93], [7.29, 0.81, 7.94], [10.44, 10.73, 3.23], [1.65, 1.4, 2.01], [5.96, 10.53, 1.52], [6.93, 3.36, 8.94], [7.9, 9.77, 6.23], [6.15, 7.92, 7.77], [5.21, 10.79, 6.92], [4.54, 7.24, 9.67], [3.86, 9.32, 2.91], [10.31, 1.01, 0.83], [2.84, 0.46, 5.45], [10.06, 8.17, 2.6], [9.59, 4.12, 9.76], [0.75, 6.48, 1.48], [9.67, 6.14, 5.04], [3.84, 6.7, 3.63], [8.13, 9.23, 3.69], [10.65, 3.67, 5.1], [0.69, 9.64, 7.12], [4.83, 1.34, 3.45], [2.26, 2.26, 10.32]], "Si": [[1.98, 2.69, 1.03], [5.91, 8.04, 9.37], [0.49, 0.25, 1.94], [5.41, 3.13, 9.35], [5.05, 5.67, 3.35], [2.56, 1.65, 6.51], [0.72, 8.0, 2.09], [7.91, 2.62, 5.56], [3.22, 8.2, 3.87], [3.23, 1.15, 9.59], [9.56, 4.69, 4.36], [4.13, 4.28, 6.79], [7.16, 8.98, 4.96], [9.73, 9.31, 3.68], [7.56, 7.32, 7.25], [8.75, 1.42, 8.13], [1.59, 5.79, 7.32], [8.95, 7.89, 9.55], [1.91, 9.7, 10.68], [10.69, 3.28, 6.69], [0.56, 4.97, 2.14], [4.17, 4.66, 0.86], [2.96, 6.78, 9.98]]}}, "density": {"method": "The volume that VASP's r²SCAN+rVV10 gave after the learned potential's quench.", "known_error": "It was 4% from the measured density (root mean square) in 45 oxide glasses and dense films.", "g_per_cm3": 2.65}, "thermal_conductivity": {"method": "Calculated by the harmonic theory of Allen and Feldman, in r²SCAN+rVV10 without spin, by our plane-wave PAW DFT code. That relaxed the cell's atoms again at its volume, to 0.003 eV/Å, and found its force constants by perturbation theory, at 500 eV and Γ. They were interpolated to 4×4×4 wavevectors, with the long-ranged forces of the Born charges. A mode's diffusivity sums its couplings to the others by the heat flux, and we gave that sum's delta function a Gaussian's standard deviation of 1.6 meV, which is four spacings of the lower half of the modes. The modes have Bose–Einstein statistics, and the structure is frozen at every temperature. Anharmonicity, the long free paths of sound waves, any electrons' heat and a film's interfaces are left out.", "known_error": "It usually reads low, and it failed its check on films. For about 55 bulk oxide glasses at room temperature, it gave a median 0.8 of the measured value, and 0.65 to 1.1 for eight in ten. About a quarter of those were measured as diffusivities, which we multiplied by our own heat capacities. For 19 oxide and nitride films the median was 0.8 too, but that range was 0.5 to 1.6, and it predicted the changes between one laboratory's films no better than assuming none. In–Zn and In–Ga–Zn oxides read 0.45 to 0.75, and no oxide of Hf or Zr could be checked. Other temperatures are nearly unchecked, and the cold values can be much lower still, as Si₃N₄'s was at 100 K.", "at_300_k_w_per_m_k": 1.05, "along_x_y_and_z_at_300_k_w_per_m_k": [1.08, 1.15, 0.913], "by_temperature_w_per_m_k": {"100 K": 0.44, "150 K": 0.666, "200 K": 0.832, "250 K": 0.954, "300 K": 1.05, "400 K": 1.17, "500 K": 1.24, "600 K": 1.29}}, "dielectric_response": {"method": "Perturbation theory in r²SCAN+rVV10 by our DFT code, on a shifted 2×2×2 mesh, with the ions' part from the harmonic modes at Γ. One soft mode can dominate that part in a cell.", "known_error": "These weren't themselves checked against measurements. In 356 oxide cells both constants were a median 2% above those of a method in VASP, whose static constant erred by about 25% against measured oxides. That one was 1.6 to 1.8 times too high for five of nine films with much La or Zr, and only 0.4 to 0.6 of the four highest measured constants, those of Nb₂O₅, SrTa₂O₆, LaLuO₃ and a bismuth borate.", "electronic_dielectric_constant": 2.75, "static_dielectric_constant": 6.56, "mean_born_charges_e": {"Al": 2.7, "N": -2.1, "O": -1.79, "Si": 3.15}}, "run_times": ["r²SCAN+rVV10 relaxation, perturbation theory with a field and Allen–Feldman sums in our DFT code (101 atoms): 393 s on 16 vCPUs (AMD EPYC)."]}